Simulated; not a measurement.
{"formula": "KNaAgBr3", "space_group": "P2_1/m", "property": "relaxed structure and formation energy", "method": {"name": "r²SCAN+rVV10", "program": "dft"}, "notes": ["A learned potential took the relaxation's first steps, and DFT finished it. No distortion of lower symmetry was looked for, except any that an order of spins or orbitals brings, so the crystal may be unstable against one.", "The hull is built from a list of measured and predicted phases of these elements, in the same method. Most of those were relaxed by a learned potential and then loosely by DFT, which in a few left the potential's cell as it was.", "In our tests the cohesive energies of 22 transition metals missed by 0.4 eV per atom on average, and a compound carries its elements' errors in proportion.", "A label such as Br1 counts that element's sites, in the structure's order.", "The formation energy is relative to bcc K, bcc Na, fcc Ag and solid Br₂.", "Our list of phases has no other structure of this formula, so none was compared.", "r²SCAN+rVV10 puts Cu's and Ag's filled d levels too high, so such a compound's gap is typically 1 to 2 eV too narrow, and can close."], "values": {"formation_energy_eV_per_atom": -1.372, "energy_above_hull_meV_per_atom": 33, "cohesive_energy_eV_per_atom": 2.98, "band_gap_eV": 2.74, "gap_is_direct": true, "least_direct_gap_eV": 2.74, "density_g_per_cm3": 3.9, "volume_Å3_per_atom": 29.1, "magnetic_order": "none", "dimensions_of_bonding": 3, "is_polar": false, "nearest_neighbours_Å": {"Ag–Br": 2.66, "Na–Br": 2.88, "K–Br": 3.19}, "neighbours": {"K": "7 Br at 3.19 to 3.48 Å", "Na": "6 Br at 2.88 to 3.23 Å [NaBr₆ octahedron, uneven bonds, angles 83 to 96°]", "Ag": "4 Br (1 at 2.66, 2 at 2.72 and 1 at 2.82 Å) and 2 Ag at 2.92 Å [AgBr₄ tetrahedron, angles 96 to 117°]", "Br1": "1 Ag at 2.66 Å, 2 Na at 3.01 Å and 3 K (2 at 3.32 and 1 at 3.41 Å)", "Br2": "3 Na (1 at 2.88 and 2 at 2.89 Å) and 2 K at 3.19 Å", "Br3": "3 Ag (2 at 2.72 and 1 at 2.82 Å), 1 Na at 3.23 Å and 2 K at 3.48 Å"}, "shortest_distances_of_other_pairs_Å": {"Na–Ag": 3.65, "K–Ag": 3.89, "Na–Na": 3.94}, "lowest_mixture_of_other_formulas": [{"formula": "AgBr", "space_group": "Fm-3m", "share_of_atoms": 0.333, "formation_energy_eV_per_atom": -0.436, "structure_is_from": "the Materials Project"}, {"formula": "KBr", "space_group": "Fm-3m", "share_of_atoms": 0.333, "formation_energy_eV_per_atom": -1.979, "structure_is_from": "the Materials Project"}, {"formula": "NaBr", "space_group": "Fm-3m", "share_of_atoms": 0.333, "formation_energy_eV_per_atom": -1.8, "structure_is_from": "the Materials Project"}], "energy_above_that_mixture_meV_per_atom": 33}, "structure": {"cell": {"a": 8.704, "b": 4.289, "c": 9.716, "beta": 105.69}, "sites": [["K", "2e", 0.2053, 0.25, 0.228], ["Na", "2e", 0.661, 0.25, 0.1368], ["Ag", "2e", 0.0896, 0.25, 0.5877], ["Br", "2e", 0.0967, 0.25, 0.863], ["Br", "2e", 0.548, 0.25, 0.83], ["Br", "2e", 0.7539, 0.25, 0.4816]], "relaxed_in": "r²SCAN+rVV10", "before_relaxation": {"source": "a calculated one from the Alexandria database", "space_group": "P2_1/m", "cell": {"a": 8.992, "b": 4.375, "c": 10.14, "beta": 104.5}, "sites": [["K", "2e", 0.1983, 0.25, 0.2164], ["Na", "2e", 0.6554, 0.25, 0.1356], ["Ag", "2e", 0.0899, 0.25, 0.5886], ["Br", "2e", 0.1001, 0.25, 0.8563], ["Br", "2e", 0.5558, 0.25, 0.8377], ["Br", "2e", 0.7644, 0.25, 0.4835]]}}, "notes_on_the_results": {"notes": ["Through its 6 Br, Na shares edges with 4 Na and 2 Ag, and a corner with 1 Ag. Through its 4 Br, Ag shares edges with 2 Na and 2 Ag, and corners with 1 Na and 2 Ag (Ag–Br–Ag 104°). That count leaves out K.", "No moments survive from a start with parallel spins.", "The band gap is direct, at Γ."], "on_the_method": {"known_error": "On compounds with a large volume per atom in our tests, it missed measured formation enthalpies by 0.06 eV per atom and volumes by 1.7% on average. Its competing phases and elements may have used any of our builds. Put on one zero, their energies agreed within 0.13 meV per atom in nine of ten, but about one magnetic run in fifty ended in another state."}}, "run_times": {"relaxation_and_ground_state": ["The learned potential PET-MAD, first guess at the structure, which DFT may not use (12 atoms): 15 s on 4 vCPUs (Intel Xeon).", "r²SCAN+rVV10 single point (12 atoms, 30 k-points, spin-polarised): 23 s on 4 vCPUs (Intel Xeon).", "r²SCAN+rVV10 single point (12 atoms, 120 k-points): 11 s on 16 vCPUs (Intel Xeon).", "r²SCAN+rVV10 relaxation (12 atoms, 30 k-points, 6 steps): 7 s on 16 vCPUs (Intel Xeon).", "r²SCAN+rVV10 single point with band energies (12 atoms, 30 k-points, bands at 72 k-points): 7 s on 16 vCPUs (Intel Xeon).", "r²SCAN+rVV10 single point with band energies (12 atoms, 30 k-points, bands at 11 k-points): 11 s on 4 vCPUs (Intel Xeon).", "Together these used 9.9 vCPU-minutes."]}}